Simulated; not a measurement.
{"formula": "BaVN3", "space_group": "Cmcm", "property": "electric field gradients and quadrupole couplings", "method": {"name": "r²SCAN", "program": "dft", "known_error": "In our tests on 74 crystals, 83 quadrupole couplings of various elements lay typically 10% from the measured ones, and within 25% four times in five, though small ones can be far off."}, "notes": ["The gradients are for atoms at rest. Vzz is the tensor's principal value of largest size. A coupling is the size of eQVzz/h, for the isotope's tabulated quadrupole moment Q (Stone, IAEA, INDC(NDS)-0833, 2021). A site's number counts its element's sites in the structure's order."], "caution": "Some of these results are doubtful; see the notes after them.", "structure": {"cell": {"a": 4.227, "b": 12.788, "c": 5.774}, "sites": [["Ba", "4c", 0, 0.363, 0.25], ["V", "4c", 0, 0.0862, 0.25], ["N", "4a", 0, 0, 0], ["N", "8g", 0.1571, 0.6711, 0.25]], "relaxed_in": "r²SCAN", "starting_structure": "a calculated one from the Open Quantum Materials Database"}, "values": {"sites": {"Ba": {"Vzz_1e21_V_per_m2": 3.57, "asymmetry": 0.52, "isotope": "137Ba", "quadrupole_coupling_size_MHz": 20.4, "highest_NQR_line_MHz": 10.6}, "V": {"Vzz_1e21_V_per_m2": 2.68, "asymmetry": 0.85, "Vzz_axis": "along b", "isotope": "51V", "quadrupole_coupling_size_MHz": 3.37, "highest_NQR_line_MHz": 0.668}, "N1": {"Vzz_1e21_V_per_m2": -2.73, "asymmetry": 0.25, "isotope": "14N", "quadrupole_coupling_size_MHz": 1.35, "highest_NQR_line_MHz": 1.1}, "N2": {"Vzz_1e21_V_per_m2": 4.79, "asymmetry": 0.56, "isotope": "14N", "quadrupole_coupling_size_MHz": 2.37, "highest_NQR_line_MHz": 2.11}}}, "ground_state": {"method": "r²SCAN", "program": "dft", "energy_above_hull_meV_per_atom": 65, "magnetic_order": "none"}, "notes_on_the_results": {"notes": ["By Löwdin's projections, V's d orbitals hold 3.59 electrons, and dxy + dx²−y² − (dxz + dyz)/2 − dz² is +0.13, with z along the axis of Vzz. These counts move charge from anions to cations, so they compare only between sites with like neighbours, and to about 0.03 electron. A positive imbalance makes Vzz more positive, but uneven p orbitals, which aren't counted, often outweigh it.", "At Ba, N1 and N2, a coarser mesh of k-points may change the gradient by up to a quarter, or by 0.04 × 10²¹ V/m² where it is small.", "Where the asymmetry is near 1, Vzz's sign and axis say little.", "The remaining notes are on the crystal's structure and ground state.", "The ground state's bands, in r²SCAN, touch or overlap only slightly, and that functional can close a real gap."]}, "run_times": {"this_property": ["r²SCAN single point with electric field gradients, 2 runs (10 atoms): 7 s (1,200 k-points) and 14 s (2,700 k-points) on 16 vCPUs (AMD EPYC).", "r²SCAN single point (10 atoms, 576 k-points): 20 s on 4 vCPUs (AMD EPYC).", "Together these used 6.9 vCPU-minutes."]}}